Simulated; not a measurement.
{"formula": "MgWPt6", "space_group": "P4/mmm", "property": "orbital make-up of the electronic states", "method": {"name": "r²SCAN, with Löwdin's projections of the states", "program": "our DFT code", "known_error": "In our tests on 61 crystals, our DFT code and VASP agreed within 0.05 eV on a centre and 1 point on a share nine times in ten, but another choice of orbitals often changes a share by 10 to 60% of itself, and typically moves a centre by 0.1 eV, or by 0.3 for an early metal's d and 0.7 for a metal's p."}, "notes": ["Our DFT code projects the states on free atoms' orbitals, made orthogonal by Löwdin's method, and our own script averages over energy, so counts and shares are approximate.", "A shell's centre is the mean energy of the middle 80% of its filled states, over all its element's atoms, and its marks are the means around their 10% and 90% points. Its count includes its share of the bonds, so a formally empty shell has one too.", "Energies are from the Fermi level, and states are counted down to −12 eV, or −17 for W 5d. A shell may have gaps between its marks, so its centre is a mean and needn't be a level. Weight in a distant band can pull a mark far out, and the centre too.", "Densities of states are of both spins, and are converged to about 5%, except beside narrow peaks and in dips. Those at the Fermi level are averaged over about 0.1 eV, so beside a steep edge they take in its tail.", "The rest of the states lies in shells that aren't named, such as most elements' outer s, or in no orbital, as between the atoms. Most metals' empty p shells aren't projected on, so their neighbours' counts and shares take in part of that weight.", "These states are calculated without spin–orbit coupling, which would split Pt 5d and W 5d."], "caution": "The crystal's structure or ground state is in some doubt; see the notes after the results.", "structure": {"cell": {"a": 3.942, "c": 7.853}, "sites": [["Mg", "1a", 0, 0, 0], ["W", "1b", 0, 0, 0.5], ["Pt", "1c", 0.5, 0.5, 0], ["Pt", "1d", 0.5, 0.5, 0.5], ["Pt", "4i", 0, 0.5, 0.2582]], "relaxed_in": "r²SCAN", "starting_structure": "a calculated one from the Open Quantum Materials Database"}, "values": {"filled_shells": {"W 5d": {"electrons_per_atom": 4.7, "centre_eV": -4.28, "lower_mark_eV": -7.1, "upper_mark_eV": -1.0}, "Pt 5d": {"electrons_per_atom": 9.0, "centre_eV": -3.93, "lower_mark_eV": -6.5, "upper_mark_eV": -1.4}}, "states_at_the_fermi_level_per_eV_per_atom": 0.5, "mean_states_per_eV_per_atom_in_ranges_from_the_fermi_level": {"−1.5 to 0 eV": 0.63, "−0.3 to 0 eV": 0.41, "0 to 0.3 eV": 0.51, "0 to 1.5 eV": 0.75}, "shares_at_the_fermi_level_percent": {"Pt 5d": 61, "W 5d": 34, "the rest": 5}, "states_at_the_fermi_level_per_eV_per_atom_of_its_element": {"W 5d": 1.37, "Pt 5d": 0.41}}, "ground_state": {"method": "r²SCAN", "program": "our DFT code", "energy_above_hull_meV_per_atom": 0, "magnetic_order": "antiferromagnetic", "kind_of_order_is_decided_in_this_method": false}, "notes_on_the_results": {"notes": ["Within 1.5 eV of the Fermi level the density of states, per eV and atom and averaged over about 0.1 eV, is highest (1.20) at +1.00 eV. It stays above half of that from +0.43 to +1.28 eV. Within 1.5 eV of the Fermi level it is lowest (0.37) at −0.15 eV.", "The remaining notes are on the crystal's structure and ground state.", "The magnetic order is undecided, since the lowest states are too close to rank with confidence. DFT often gives a metal weak moments that the real one lacks, so this one's may not be real.", "The moments vanish in a run with spin–orbit coupling, so the magnetic order that is given may exist only without it."]}, "run_times": {"this_property": ["Our DFT code, r²SCAN single point with density of states (16 atoms, 243 k-points, 1,445-point k-mesh for the density of states, spin-polarised): 45 s on 16 vCPUs (AMD EPYC)."]}}